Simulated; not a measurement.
{"formula": "Ni4Zn", "space_group": "R-3m", "property": "Bader charges", "method": {"name": "r²SCAN, with Bader's analysis of the density", "program": "our DFT code", "known_error": "In our tests on over 100 crystals, our DFT code's and VASP's mean charges of an element differed by 0.01 e in the median, and by about 0.3 e at most, in perchlorates, where our DFT code's match a calculation with all the electrons."}, "notes": ["Sites are numbered by element in the order of the structure's list, and are given only where an element's atoms differ by 0.05 e or more.", "A Bader charge is not an oxidation state: in a salt it's usually smaller, and in an alloy it also counts how the atoms share the space.", "Our own script averages the atoms' charges, and gives any maximum of the density on a bond between two like atoms of a non-metal or metalloid to those atoms.", "Electrons between the atoms, as in an electride, count as an atom's unless the density has a maximum there.", "The remaining notes are on the crystal's structure and ground state.", "Another structure of this formula, one from Alexandria in space group I4/m, lies 56 meV per atom below the crystal.", "r²SCAN can give a metal moments that are too large, or that the real one lacks, and can choose the wrong order."], "caution": "The crystal's structure or ground state is in some doubt; see the notes after the results.", "values": {"mean_charges_e": {"Ni": -0.04, "Zn": 0.17}, "charges_of_unlike_sites_e": {"Ni1": 0.01, "Ni2": -0.1}, "mean_basin_volumes_Å3": {"Ni": 11.0, "Zn": 11.0}}, "structure": {"cell": {"a": 2.506, "c": 30.263}, "sites": [["Ni", "6c", 0, 0, 0.1993], ["Ni", "6c", 0, 0, 0.4018], ["Zn", "3a", 0, 0, 0]], "relaxed_in": "r²SCAN", "starting_structure": "a calculated one from the Alexandria database"}, "ground_state": {"method": "r²SCAN", "program": "our DFT code", "energy_above_hull_meV_per_atom": 75, "magnetic_order": "antiferromagnetic", "kind_of_order_is_decided_in_this_method": false}, "notes_on_the_results": {"notes": ["The remaining notes are on the crystal's structure and ground state.", "The magnetic order is undecided, since the lowest states are too close to rank with confidence."]}, "run_times": {"this_property": ["Our DFT code, r²SCAN single point with Bader charges (10 atoms, 800 k-points, spin-polarised): 19 s on 16 vCPUs (AMD EPYC)."]}}